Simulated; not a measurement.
{"material": "amorphous SiO₂/largely crystalline HfO₂ with an oxide layer of 50% Ca and 50% Sn", "family": "dipole layers between amorphous silica and largely crystalline hafnia", "design": {"dopant": "Sn", "codopant": "Ca", "share": 50}, "added_cations_1e14_per_cm2": {"Ca": 3.63, "Sn": 3.63}, "method": "Learned potentials made this structure. NEP89 quenched the two films, and PET-MAD relaxed them, and then, with every mass set to 25 u, melted the middle of the stack at 5000 K, held it at 3200 K for 4.5 ps, cooled it to 1400 K in 9 ps and then to 100 K, and relaxed it. r²SCAN at 500 eV (PAW, Γ point, dipole correction) then relaxed it for up to 12 steps, towards 0.12 eV/Å. Atoms tagged 0 stayed where the potentials put them, and those tagged 2 moved as one body. The undoped stacks' and crystalline oxides' values were calculated beforehand in the DFT code, with the same PAW files. A threshold shift is the vacuum step of a blank, which is the same stack with a layer of HfO₂, less this stack's.", "check_against_measurements": "This method missed its check: for six elements, differences between mean shifts were 0.32 V off, where 0.25 was allowed and predicting no change gives 0.44. That supports a large change's direction, and not its size. The other quantities are unchecked. No measured shift was compared for Ca. No measured shift was compared for Sn.", "limits": "There is no silicon channel, gate metal or fixed charge, and the layer was put at the interface by hand. The potentials have no explicit long-range electrostatics. PET-MAD's energies favour large dipoles more than r²SCAN's do, so it probably exaggerates differences between layers. The slab's free faces can set its gap. The melt's height is fixed by an assumed volume for each oxide, which the added thickness mostly repeats.", "note": "This is one small glass. Its step scatters from glass to glass by 0.6 to 1.2 V, depending on the layer, so only the mean of many is a prediction. A state's shares are as the DFT code divides it among the atoms, and another division would give other shares.", "zero_of_the_shifts": "The blank only adds HfO₂ to HfO₂, which should shift nothing, yet its vacuum step lies 0.26 ± 0.05 V from that of the stack with no layer, for an unknown cause. So the zero of these shifts is unsure by about that much, and those from the blank were mostly more negative than the measured ones.", "threshold_shift_of_all_cells_V": {"mean": -0.522, "standard_error": 0.074, "cells": 123, "mean_from_the_stack_with_no_layer": -0.273}, "r2SCAN": {"vacuum_step_hafnia_less_silica_eV": -2.631, "slab_gap_eV": 2.186, "highest_filled_state_shares": {"O": 0.94, "Si": 0.04, "Hf": 0.0, "Ca": 0.01, "Sn": 0.0}, "lowest_empty_state_shares": {"O": 0.57, "Si": 0.03, "Hf": 0.05, "Ca": 0.02, "Sn": 0.33}, "threshold_shift_V": 0.841, "largest_force_left_eV_per_angstrom": 0.117, "dopants": {"Ca": {"effective_coordination_number": 4.91, "oxygen_bond_angstrom": 2.361, "share_of_its_oxygens_on_Si": 0.48, "share_of_its_oxygens_on_Hf": 0.62}, "Sn": {"effective_coordination_number": 4.65, "oxygen_bond_angstrom": 2.005, "share_of_its_oxygens_on_Si": 0.72, "share_of_its_oxygens_on_Hf": 0.28}}, "Si_O_Si_bridges": 38, "oxygens_on_one_Si": 20, "O_O_bonds": 0}, "structure_from_the_learned_potentials": {"cell_angstrom": [10.5, 10.5, 29.0], "elements": "O O Si O Si O Si O O O O Si O Si O O Si O O O O O O Si O O O O Si O O O Si Si Si O O Si O O Si O Si O O Si Si O O Si O Si Si O Si Si O O O O O O O O O O O Si O O Si Si Hf O O Hf O Hf Hf O O O O O O Hf O Hf O O O O O Hf Hf O Hf Hf O O Hf Hf O O Hf Hf Hf O O Hf O Hf O O O O O O Hf Hf O O O Hf O Hf O O O O O O O O O O O O Hf O O O Hf Hf O O O Ca O O Ca O Sn O O Sn O O Ca Sn O Sn O Ca", "tags": "11100011000100101010111111001111011110100100110001010000101110011011010122222211221222221121222212211121121121211122221212121121112111112112112111111111111111111111", "positions_angstrom": [[7.56, 3.607, 10.627], [2.497, 5.46, 9.879], [8.886, 5.931, 14.009], [10.055, 2.446, 8.963], [4.059, 4.326, 6.013], [10.076, 6.903, 7.805], [2.212, 6.716, 10.812], [8.927, 4.773, 12.812], [9.13, 8.247, 5.926], [6.52, 6.773, 7.768], [8.006, 0.011, 5.858], [4.934, 10.005, 14.234], [5.602, 4.932, 5.947], [1.937, 6.441, 5.705], [1.461, 7.662, 9.72], [5.473, 0.71, 6.596], [5.193, 6.43, 10.742], [7.048, 4.171, 8.0], [6.224, 6.332, 12.002], [9.766, 10.467, 7.711], [8.857, 0.352, 10.103], [5.596, 7.754, 9.879], [5.727, 0.846, 13.822], [3.996, 1.767, 9.345], [5.532, 2.384, 9.176], [10.396, 6.147, 14.634], [3.003, 5.303, 5.167], [2.064, 6.485, 7.331], [8.072, 3.455, 12.173], [7.321, 2.287, 15.396], [1.344, 3.69, 8.452], [3.761, 6.943, 11.309], [3.913, 1.186, 6.44], [8.699, 9.346, 10.651], [6.394, 3.756, 9.45], [5.76, 8.668, 13.989], [8.622, 7.422, 13.424], [9.46, 9.825, 6.221], [5.406, 5.016, 9.937], [7.665, 1.368, 8.053], [1.809, 9.397, 5.963], [8.174, 8.096, 9.667], [6.841, 5.403, 6.945], [6.835, 9.361, 7.972], [7.379, 9.586, 11.628], [0.927, 2.666, 9.661], [6.793, 7.977, 8.827], [0.389, 10.054, 5.438], [3.007, 0.001, 5.73], [3.237, 2.872, 14.751], [3.948, 2.685, 5.721], [2.74, 4.324, 8.836], [1.074, 7.456, 8.166], [0.328, 6.162, 5.4], [9.141, 1.09, 8.728], [9.542, 6.713, 6.278], [2.556, 1.644, 15.563], [3.537, 4.511, 7.494], [3.327, 3.168, 9.819], [4.843, 3.041, 14.911], [1.016, 3.256, 11.196], [3.166, 1.264, 7.885], [1.465, 8.93, 7.526], [10.276, 2.338, 14.854], [3.967, 0.924, 10.762], [2.218, 7.992, 5.201], [0.928, 0.75, 12.924], [6.175, 2.347, 14.283], [8.254, 5.712, 6.165], [1.528, 1.18, 9.926], [6.946, 0.243, 7.102], [10.051, 1.402, 13.499], [9.75, 8.732, 23.395], [2.746, 2.235, 21.826], [7.995, 4.639, 23.822], [7.998, 0.824, 22.307], [9.744, 2.237, 21.824], [4.497, 0.824, 22.31], [8.769, 1.108, 15.925], [6.105, 1.247, 17.719], [2.746, 7.482, 21.81], [0.998, 9.876, 23.827], [8.181, 0.73, 20.238], [8.001, 9.881, 23.828], [9.748, 4.955, 22.007], [6.248, 8.733, 23.399], [6.246, 10.209, 22.018], [0.999, 6.07, 22.29], [4.35, 0.852, 20.219], [7.834, 6.174, 20.17], [4.494, 9.88, 23.833], [7.952, 5.208, 17.881], [9.753, 7.483, 21.807], [2.748, 3.488, 23.408], [6.247, 3.491, 23.403], [7.995, 2.195, 23.779], [2.599, 10.465, 19.352], [9.746, 3.489, 23.406], [9.749, 10.209, 22.011], [6.482, 9.771, 19.305], [6.199, 9.83, 17.277], [9.656, 2.04, 19.607], [4.499, 2.193, 23.783], [2.481, 7.029, 17.384], [6.595, 4.688, 19.382], [0.998, 0.824, 22.306], [9.784, 5.59, 18.852], [0.886, 6.201, 20.159], [0.997, 7.434, 23.766], [6.612, 6.109, 16.562], [0.998, 4.633, 23.823], [3.153, 3.275, 19.869], [1.353, 6.536, 12.14], [6.328, 7.701, 17.807], [6.248, 4.956, 22.002], [8.0, 7.44, 23.761], [6.243, 2.235, 21.823], [2.749, 4.953, 22.009], [3.6, 5.395, 16.853], [7.998, 6.073, 22.288], [7.719, 3.081, 19.544], [4.499, 4.637, 23.824], [0.353, 5.256, 17.169], [2.747, 8.731, 23.398], [0.777, 0.779, 20.169], [5.827, 7.962, 19.776], [0.993, 2.19, 23.78], [5.098, 3.299, 19.74], [0.015, 3.757, 19.272], [1.53, 8.764, 19.706], [6.25, 7.486, 21.809], [9.243, 0.17, 14.183], [4.664, 6.254, 20.148], [4.037, 8.704, 19.411], [2.504, 2.038, 18.604], [5.436, 4.883, 17.669], [4.501, 7.439, 23.761], [2.891, 4.895, 18.767], [6.281, 1.45, 19.639], [2.747, 10.207, 22.014], [3.37, 10.029, 13.756], [4.658, 9.953, 15.89], [4.498, 6.072, 22.289], [2.613, 7.095, 19.529], [10.009, 8.885, 11.34], [9.903, 7.549, 18.013], [4.832, 6.381, 15.726], [0.967, 4.553, 13.011], [2.615, 4.185, 15.546], [7.727, 5.583, 15.036], [0.974, 3.012, 16.965], [2.249, 10.099, 17.503], [0.59, 7.12, 16.458], [9.143, 2.251, 12.421], [6.712, 3.189, 13.018], [2.297, 1.572, 11.726], [2.802, 2.928, 13.195], [9.743, 1.545, 17.646], [0.326, 8.378, 13.143], [6.947, 8.022, 12.614], [7.904, 9.892, 16.455], [2.539, 10.13, 15.615], [1.172, 8.664, 15.296], [9.891, 9.006, 19.861]]}, "structure_after_r2SCAN": {"cell_angstrom": [10.5, 10.5, 29.0], "elements": "O O Si O Si O Si O O O O Si O Si O O Si O O O O O O Si O O O O Si O O O Si Si Si O O Si O O Si O Si O O Si Si O O Si O Si Si O Si Si O O O O O O O O O O O Si O O Si Si Hf O O Hf O Hf Hf O O O O O O Hf O Hf O O O O O Hf Hf O Hf Hf O O Hf Hf O O Hf Hf Hf O O Hf O Hf O O O O O O Hf Hf O O O Hf O Hf O O O O O O O O O O O O Hf O O O Hf Hf O O O Ca O O Ca O Sn O O Sn O O Ca Sn O Sn O Ca", "tags": "11100011000100101010111111001111011110100100110001010000101110011011010122222211221222221121222212211121121121211122221212121121112111112112112111111111111111111111", "positions_angstrom": [[7.436, 3.424, 10.67], [2.431, 5.379, 9.9], [8.756, 5.648, 14.008], [10.055, 2.446, 8.963], [4.059, 4.326, 6.013], [10.076, 6.903, 7.805], [2.212, 6.662, 10.813], [8.72, 4.433, 12.897], [9.13, 8.247, 5.926], [6.52, 6.773, 7.768], [8.006, 0.011, 5.858], [4.685, 9.502, 14.018], [5.602, 4.932, 5.947], [1.937, 6.441, 5.705], [1.492, 7.635, 9.722], [5.473, 0.71, 6.596], [5.198, 6.348, 10.691], [7.048, 4.171, 8.0], [6.288, 6.167, 11.882], [9.766, 10.467, 7.711], [8.863, 0.314, 10.093], [5.609, 7.719, 9.891], [5.274, 0.421, 13.506], [3.964, 1.71, 9.345], [5.488, 2.321, 9.141], [10.276, 5.749, 14.652], [3.003, 5.303, 5.167], [2.064, 6.485, 7.331], [7.884, 3.137, 12.22], [7.022, 1.48, 15.24], [1.365, 3.629, 8.409], [3.775, 6.86, 11.281], [3.913, 1.186, 6.44], [8.73, 9.309, 10.639], [6.358, 3.683, 9.42], [5.638, 8.265, 13.746], [8.656, 7.12, 13.329], [9.46, 9.825, 6.221], [5.353, 4.945, 9.864], [7.665, 1.368, 8.053], [1.809, 9.397, 5.963], [8.179, 8.071, 9.659], [6.841, 5.403, 6.945], [6.835, 9.361, 7.972], [7.431, 9.508, 11.659], [0.95, 2.606, 9.614], [6.793, 7.977, 8.827], [0.389, 10.054, 5.438], [3.007, 0.001, 5.73], [3.003, 2.312, 14.788], [3.948, 2.685, 5.721], [2.744, 4.281, 8.83], [1.074, 7.456, 8.166], [0.328, 6.162, 5.4], [9.141, 1.09, 8.728], [9.542, 6.713, 6.278], [2.311, 1.042, 15.53], [3.537, 4.511, 7.494], [3.289, 3.108, 9.825], [4.615, 2.464, 14.943], [0.989, 3.109, 11.182], [3.166, 1.264, 7.885], [1.465, 8.93, 7.526], [9.993, 1.824, 14.944], [3.879, 0.83, 10.735], [2.218, 7.992, 5.201], [0.775, 0.507, 12.854], [5.886, 1.793, 14.155], [8.254, 5.712, 6.165], [1.455, 1.069, 9.832], [6.946, 0.243, 7.102], [9.874, 1.029, 13.498], [9.301, 8.082, 23.39], [2.297, 1.585, 21.821], [7.546, 3.989, 23.816], [7.549, 0.175, 22.301], [9.295, 1.587, 21.818], [4.048, 0.175, 22.304], [8.531, 0.439, 15.85], [5.858, 0.666, 17.692], [2.297, 6.833, 21.804], [0.549, 9.227, 23.822], [7.768, 0.078, 20.224], [7.552, 9.231, 23.822], [9.299, 4.305, 22.002], [5.799, 8.084, 23.394], [5.797, 9.56, 22.012], [0.55, 5.42, 22.284], [3.922, 0.267, 20.228], [7.375, 5.57, 20.156], [4.045, 9.23, 23.827], [7.545, 4.593, 17.853], [9.304, 6.833, 21.802], [2.299, 2.838, 23.402], [5.798, 2.841, 23.398], [7.546, 1.545, 23.773], [2.26, 9.819, 19.377], [9.297, 2.839, 23.4], [9.3, 9.559, 22.006], [5.996, 9.161, 19.274], [5.909, 9.257, 17.212], [9.236, 1.414, 19.577], [4.05, 1.543, 23.778], [2.147, 6.445, 17.403], [6.172, 4.057, 19.345], [0.549, 0.174, 22.3], [9.366, 4.994, 18.809], [0.464, 5.591, 20.158], [0.548, 6.784, 23.76], [6.254, 5.57, 16.521], [0.549, 3.983, 23.818], [2.747, 2.599, 19.848], [1.361, 6.461, 12.151], [5.888, 7.125, 17.759], [5.799, 4.306, 21.996], [7.551, 6.791, 23.755], [5.794, 1.586, 21.817], [2.3, 4.303, 22.004], [3.266, 4.814, 16.875], [7.549, 5.424, 22.282], [7.31, 2.451, 19.56], [4.05, 3.987, 23.818], [-0.022, 4.723, 17.166], [2.298, 8.082, 23.392], [0.337, 0.112, 20.172], [5.428, 7.333, 19.779], [0.544, 1.54, 23.775], [4.687, 2.646, 19.659], [-0.435, 3.148, 19.227], [1.111, 8.145, 19.477], [5.801, 6.836, 21.803], [9.171, -0.342, 14.086], [4.278, 5.58, 20.122], [3.612, 8.038, 19.731], [2.021, 1.368, 18.613], [5.068, 4.296, 17.637], [4.052, 6.79, 23.755], [2.476, 4.225, 18.76], [5.881, 0.815, 19.612], [2.298, 9.558, 22.008], [3.072, 9.337, 13.744], [4.582, 9.5, 15.679], [4.049, 5.422, 22.283], [2.202, 6.459, 19.549], [10.023, 8.802, 11.332], [9.476, 6.965, 18.003], [4.478, 5.765, 15.669], [1.001, 4.43, 12.939], [2.331, 3.569, 15.624], [7.594, 5.499, 15.087], [0.587, 2.477, 16.962], [2.762, 9.421, 17.571], [0.266, 6.62, 16.506], [8.952, 1.924, 12.474], [6.509, 2.8, 13.045], [2.139, 1.347, 11.662], [2.614, 2.546, 13.24], [9.397, 0.9, 17.635], [0.306, 8.297, 13.165], [7.041, 7.842, 12.49], [7.638, 9.244, 16.417], [2.449, 9.553, 15.681], [0.86, 8.316, 15.545], [9.482, 8.419, 19.85]]}, "run_times": ["melt and quench of 2 cells with the learned potential PET-MAD, 64 runs (164 atoms): 2,916 to 5,098 s each on 4 vCPUs (AMD EPYC, Intel Xeon).", "r²SCAN relaxation, 128 runs (164 atoms): 119 to 1,020 s each on 16 vCPUs (AMD EPYC, Intel Xeon).", "HSE06 single point, 2 runs (164 atoms): 821 to 843 s each on 16 vCPUs (Intel Xeon)."]}